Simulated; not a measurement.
{"material": "amorphous B₅₈Al₄₂ oxide", "family": "silicate glasses and oxynitrides", "design": {"base": "B", "second": "Al", "second_percent": 42, "third": null, "third_percent": 0, "fourth": null, "fourth_percent": 0, "nitrogen": 0}, "nominal_atomic_percent": {"Al": 16.8, "B": 23.2, "O": 60.0}, "method": "The learned potential PET-MAD-S 1.6 cooled 6 melts of about 100 atoms (starting temperature 3300 to 3700 K) at 92 to 100 K/ps, with its pressure corrected to DFT's, to 45% of their starting temperature, and then to 300 K in a few ps. r²SCAN+rVV10 then relaxed each glass's atoms and volume at 0 K. Springs kept the hot anions from pairing. So fast a quench leaves more disorder than a real glass has, and the composition may really crystallise or unmix. VASP then calculated the cells in r²SCAN+rVV10 at one k-point, without spin. A cell counts as relaxed if no force is over 0.15 eV/Å. A learned potential proposes how the ions follow a strain or a field, and directions in which it slides are pinned. That can leave one cell's modulus a fifth too high. The moduli are Voigt's averages, an upper bound. Neighbours are counted within 1.32 times the cation's usual distance to its three nearest anions, and their means are over the cations. The mean bond length averages each kind of bond's median. The formation energy is from the elements' crystals and molecules, whose runs had their own cutoff and k-meshes, with no correction. The electrons' responses are plain r²SCAN's. The spectrum is of independent electrons on a finer mesh, with the empty bands raised by HSE06's shift. Tauc's line is fitted where α is 30,000 to 200,000 per cm, and no gap is given where it ends well below the cells' lowest transitions. The index is at 633 nm, from ε∞ in a finite field, with that spectrum's dispersion.", "check_against_measurements": {"summary": "Against measurements on dense films and bulk glasses of oxides and oxynitrides, this method's mean error, and its root-mean-square error in a change, were: density 1% low and 5% (45 cases); Young's modulus 18% low and 21% (29 cases); index 1% high and 3% (34 cases); dielectric constant κ 3% low and 37% (76 cases); Tauc gap 13% low and 23% (31 cases, and 1 with no value). Over amorphous materials of all sorts, they were 1% high and 2% for 50 bond lengths, and 1% high and 13% for 53 coordination numbers. No formation energy or thermal conductivity was compared.", "properties": {"density": {"bar": "met", "least_change_taken_as_resolved": "12%"}, "Young's modulus": {"bar": "missed, with an error in a change of 21% (23% among films), against a bar of 11% and 64% for predicting no change", "least_change_taken_as_resolved": "26%"}, "refractive index": {"bar": "missed, with an error in a change of 4.1% among films, against a bar of 3.5% and 19% for predicting no change", "least_change_taken_as_resolved": "7%"}, "dielectric constant κ": {"bar": "missed, with an error in a change of 37% (45% among films), against a bar of 15% and 90% for predicting no change", "least_change_taken_as_resolved": "57%"}, "Tauc gap": {"bar": "missed, with an error in a change of 23%, against a bar of 9% and 39% for predicting no change", "least_change_taken_as_resolved": "26%"}, "mean bond length": {"bar": "missed, with an error in a change of 2.7% among films, against a bar of 2% and 22% for predicting no change", "least_change_taken_as_resolved": "4%"}, "mean coordination number": {"bar": "missed, with an error in a change of 13% (15% among films), against a bar of 10% and 69% for predicting no change", "least_change_taken_as_resolved": "17%"}}}, "density_g_per_cm3": {"mean": 2.438, "standard_error": 0.031, "cells": 6}, "youngs_modulus_gpa": {"mean": 74.865, "standard_error": 6.75, "cells": 5}, "refractive_index": {"mean": 1.565, "standard_error": 0.008, "cells": 4}, "static_dielectric_constant": {"mean": 5.658, "standard_error": 0.266, "cells": 4}, "tauc_gap_ev": {"mean": 6.986, "standard_error": 0.071, "cells": 4}, "mean_coordination": {"mean": 3.662, "standard_error": 0.049, "cells": 6}, "mean_bond_length_angstrom": {"mean": 1.595, "standard_error": 0.007, "cells": 6}, "formation_energy_ev_per_atom": {"mean": -2.785, "standard_error": 0.008, "cells": 6}, "reuss_lower_bound_on_youngs_modulus_gpa": 64.323, "neighbours": {"Al": {"O": {"number": 4.455, "median_distance_angstrom": 1.801}}, "B": {"O": {"number": 3.086, "median_distance_angstrom": 1.378}}, "O": {"Al": {"number": 1.25, "median_distance_angstrom": 1.801}, "B": {"number": 1.192, "median_distance_angstrom": 1.378}}}, "spectrum": {"note": "Near and below the gap it includes the defect states that so fast a quench leaves.", "photon_energy_ev": [6.0, 6.5, 7.0, 7.5, 8.0, 8.5, 9.0, 9.5, 10.0], "epsilon_2": [0.0, 0.005, 0.03, 0.103, 0.247, 0.49, 0.88, 1.368, 1.983]}, "notes_on_the_results": {"remarks": ["Cell 3 gave no elastic constants. They came out unstable, which this method's noise can cause.", "HSE06's highest filled and lowest empty levels at Γ, which may be a defect's, lie 6.61, 6.32, 6.38, 5.97 eV apart in the cells. It puts the six levels on each side of the gap 1.15 eV further apart, on average, than r²SCAN does.", "Tauc's line is fitted to the cells' mean r²SCAN spectrum of independent electrons, raised by that much, where α is 30,000 to 200,000 cm⁻¹. α first reaches 10,000 cm⁻¹ at 7.15 eV and 100,000 cm⁻¹ at 8.45 eV.", "The cells' own indices are 1.588, 1.554, 1.558, 1.561, and those cells' mean density is 2.447 g/cm³."]}, "run_times": ["melt and quench on the learned potential PET-MAD-S 1.6 (with VASP's single points, to correct its pressure), 6 runs (100 atoms): 2,994 to 3,228 s each on 4 vCPUs (Intel Xeon).", "r²SCAN+rVV10 relaxation in VASP, 6 runs (100 atoms): 191 to 1,300 s each on 16 vCPUs (AMD EPYC, Intel Xeon).", "r²SCAN response to a field in VASP, 4 runs (100 atoms): 450 to 1,286 s each on 16 vCPUs (AMD EPYC, Intel Xeon).", "r²SCAN+rVV10 force constants in VASP, 4 runs (100 atoms): 385 to 506 s each on 16 vCPUs (AMD EPYC, Intel Xeon).", "r²SCAN+rVV10 elastic constants in VASP, 5 runs (100 atoms): 540 to 715 s each on 16 vCPUs (AMD EPYC, Intel Xeon).", "HSE06 levels in VASP, 4 runs (100 atoms): 69 to 114 s each on 16 vCPUs (AMD EPYC, Intel Xeon).", "r²SCAN optical spectrum in VASP, 4 runs (100 atoms): 310 to 778 s each on 16 vCPUs (AMD EPYC, Intel Xeon).", "r²SCAN+rVV10 elastic constants in VASP, with no result: 636 s on 16 vCPUs (Intel Xeon)."]}